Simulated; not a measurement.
{"formula": "La3RuIn", "space_group": "P2_1/m", "property": "Bader charges", "method": {"name": "r²SCAN, with Bader's analysis of the density", "program": "our DFT code", "known_error": "In our tests on over 100 crystals, our DFT code's and VASP's mean charges of an element differed by 0.01 e in the median, and by about 0.3 e at most, in perchlorates, where our DFT code's match a calculation with all the electrons."}, "notes": ["Sites are numbered by element in the order of the structure's list, and are given only where an element's atoms differ by 0.05 e or more.", "A Bader charge is not an oxidation state: in a salt it's usually smaller, and in an alloy it also counts how the atoms share the space.", "Our own script averages the atoms' charges, and gives any maximum of the density on a bond between two like atoms of a non-metal or metalloid to those atoms.", "Electrons between the atoms, as in an electride, count as an atom's unless the density has a maximum there."], "caution": "The crystal's structure or ground state is in some doubt; see the notes after the results.", "structure": {"cell": {"a": 6.17, "b": 7.341, "c": 7.143, "beta": 110.37}, "sites": [["La", "2e", 0.1631, 0.25, 0.1579], ["La", "4f", 0.2982, 0.0085, 0.714], ["Ru", "2e", 0.6432, 0.25, 0.043], ["In", "2e", 0.783, 0.25, 0.6999]], "relaxed_in": "r²SCAN", "starting_structure": "a calculated one from the Alexandria database"}, "values": {"mean_charges_e": {"La": 0.99, "Ru": -1.51, "In": -1.47}, "charges_of_unlike_sites_e": {"La1": 1.13, "La2": 0.92}, "mean_basin_volumes_Å3": {"La": 27.9, "Ru": 27.3, "In": 40.5}}, "ground_state": {"method": "r²SCAN", "program": "our DFT code", "energy_above_hull_meV_per_atom": 50, "magnetic_order": "none"}, "notes_on_the_results": {"notes": ["The remaining notes are on the crystal's structure and ground state.", "The crystal lies 50 meV per atom above another structure of this formula, one from OQMD in space group P6_3/mmc."]}, "run_times": {"this_property": ["Our DFT code, r²SCAN single point with Bader charges (10 atoms, 280 k-points): 38 s on 16 vCPUs (Intel Xeon)."]}}